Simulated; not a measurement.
{"formula": "Hg2CrPaO6", "space_group": "R-3", "property": "effective masses", "method": {"name": "r²SCAN+U without spin–orbit coupling or phonons, as the bare bands' conductivity masses, averaged over each edge's carriers at 300 K", "program": "The DFT code and BoltzTraP2 26.3.1", "known_error": "We have no test on magnets or on f bands, whose masses depend strongly on the functional and the U."}, "notes": ["A carrier's mass is the harmonic mean over directions.", "The distance to the next band is the least at one k-point, among the states within 0.1 eV of the edge.", "The masses are averaged over magnetic domains.", "The moments are held in their order, which a real crystal may have lost at 300 K. Another order, even of nearly the same energy, can halve or double a heavy mass.", "These masses can depend strongly on the U, and with the same U two codes differed by a quarter in one of our tests. Real carriers in such a crystal may hop as small polarons, which are left out.", "In reality an actinide's 5f bands are much changed by spin–orbit coupling and by correlation, which are left out, so the figures for any edge that is made of them are only a rough guide.", "The remaining notes are on the crystal's structure and ground state.", "Few compounds of Pa have been made, so a missing competing phase is likelier than usual.", "In our tests on oxides, the gap in r²SCAN with a U missed measured ones by 0.5 eV on average, and was about as often too wide as too narrow.", "r²SCAN+U can choose the wrong magnetic order, or give one to a crystal that really has none."], "caution": "Some of these results are doubtful; see the notes after them.", "values": {"electron_mass_mₑ": 0.64, "electron_masses_by_direction_mₑ": {"in the ab plane": 0.56, "along c": 0.89}, "electron_density_of_states_mass_mₑ": 0.65, "effective_density_of_conduction_states_at_300_K_per_cm3": 1.3e+19, "distance_to_the_next_conduction_band_of_its_spin_eV": 0.72, "hole_mass_mₑ": 2.7, "hole_masses_by_direction_mₑ": {"in the ab plane": 2.8, "along c": 2.6}, "hole_density_of_states_mass_mₑ": 4.3, "effective_density_of_valence_states_at_300_K_per_cm3": 2.3e+20, "distance_to_the_next_valence_band_of_its_spin_eV": 0.2}, "structure": {"cell": {"a": 5.587, "c": 14.476}, "sites": [["Hg", "6c", 0, 0, 0.2557], ["Cr", "3a", 0, 0, 0], ["Pa", "3b", 0, 0, 0.5], ["O", "18f", 0.0157, 0.4054, 0.7457]], "relaxed_in": "r²SCAN+U (U = 1 eV on Cr)", "starting_structure": "a calculated one from the Alexandria database"}, "ground_state": {"method": "r²SCAN+U", "program": "dft", "energy_above_hull_meV_per_atom": 75, "magnetic_order": "antiferromagnetic"}, "notes_on_the_results": {"notes": ["The gap of these bands, 1.11 eV, is well under HSE06's, 2.25, but HSE06 can overstate the gaps of such compounds, so either may be the nearer.", "The magnetic cell is twice as large as the crystal's primitive cell. That folds the bands, so the next band can be the same one, brought from another wavevector."]}, "run_times": {"this_property": ["r²SCAN+U single point with band energies, 5 runs (20 atoms, 162 k-points, spin-polarised): from 1.7 min (bands at 265 k-points) to 2.7 min (bands at 320 k-points) on 16 vCPUs (Intel Xeon), summing to 11 min.", "BoltzTraP2, band interpolation and Boltzmann transport (20 atoms, 8 bands, 627 irreducible k-points): 7 s on 4 vCPUs (AMD EPYC).", "Together these used 2.9 vCPU-hours."]}}